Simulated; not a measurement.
{"formula": "Zn3AsP", "space_group": "P2_1/m", "property": "elastic stiffness", "method": {"name": "r²SCAN, from the stresses under strains of about 1% with the atoms relaxed, at 0 K", "program": "dft", "known_error": "In our tests of r²SCAN on semiconductors and insulators without moments, the bulk modulus was typically 6% from the measured one (167 crystals), and the shear modulus 4%, mostly too high (57). The strained cells have tetrahedra with Blöchl's correction."}, "notes": ["The constants are the independent ones, in Voigt's notation, with x along a and y in the plane of a and b.", "The first three moduli are a polycrystal's, as Hill's means of Reuss's and Voigt's bounds, and they give the sound speeds and the Debye temperature. The hydrostatic bulk modulus is a single crystal's, in the limit of zero pressure. The minimum conductivity is Cahill's estimate of what vibrations alone would carry in the same solid fully disordered, at high temperature, and isn't the crystal's.", "An elastically stable crystal can still have unstable vibrations."], "caution": "Some of these results are doubtful; see the notes after them.", "structure": {"cell": {"a": 5.61, "b": 4.101, "c": 8.419, "beta": 91.51}, "sites": [["Zn", "2e", 0.0048, 0.25, 0.3447], ["Zn", "2e", 0.4878, 0.25, 0.3478], ["Zn", "2e", 0.8139, 0.25, 0.006], ["As", "2e", 0.2522, 0.25, 0.606], ["P", "2e", 0.2457, 0.25, 0.1109]], "relaxed_in": "r²SCAN", "starting_structure": "a calculated one from the Alexandria database"}, "values": {"bulk_modulus_GPa": 39.5, "shear_modulus_GPa": 21.8, "young_modulus_GPa": 55.2, "poisson_ratio": 0.27, "elastically_stable": true, "elastic_constants_GPa": {"C11": 56.2, "C12": 40.3, "C13": 30.6, "C22": 133, "C23": 18.1, "C33": 43.0, "C44": 14.6, "C55": 34.1, "C66": 39.8, "C15": 14.8, "C25": 7.5, "C35": 10.9, "C46": 11.7}, "density_g_per_cm3": 5.18, "hydrostatic_bulk_modulus_GPa": 33.4, "bulk_modulus_bounds_GPa": [33.4, 45.6], "shear_modulus_bounds_GPa": [16.3, 27.2], "universal_anisotropy_index": 3.7, "bulk_over_shear_modulus": 1.81, "young_moduli_along_x_y_z_GPa": [27.1, 103, 26.0], "linear_compressibilities_along_x_y_z_per_TPa": [7.98, 3.11, 18.8], "longitudinal_sound_speed_km_per_s": 3.64, "transverse_sound_speed_km_per_s": 2.05, "mean_sound_speed_km_per_s": 2.28, "debye_temperature_K": 253, "minimum_lattice_thermal_conductivity_W_per_m_K": 0.6}, "ground_state": {"method": "r²SCAN", "program": "dft", "energy_above_hull_meV_per_atom": 86, "magnetic_order": "none"}, "notes_on_the_results": {"notes": ["The crystal is so anisotropic that its polycrystal's moduli are only a rough guide.", "The remaining notes are on the crystal's structure and ground state.", "In r²SCAN, a gap as narrow as this crystal's is often half the real one, or less."]}, "run_times": {"this_property": ["r²SCAN relaxation in a fixed cell for the elastic constants, 9 runs (10 atoms, 1,632 k-points): from 32 s (2 steps) to 71 s (5 steps) on 16 vCPUs (AMD EPYC), summing to 8.1 min.", "r²SCAN single point for the elastic constants (10 atoms, 1,632 k-points): 26 s on 16 vCPUs (AMD EPYC).", "Together these used 2.3 vCPU-hours."]}}